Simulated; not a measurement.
{"formula": "Ga2S3", "space_group": "Imm2", "property": "surface energy and band edges", "of": {"face": "(1 0 0)", "termination": "Ga2S3, with Ga2S3 at 1.84 Å beneath it as cut"}, "method": {"name": "r²SCAN on a slab, with HSE06 for the band edges that are marked so", "program": "dft", "known_error": "In our tests on ten faces, ionisation energies were on average 0.4 eV off in HSE06 and 0.8 in r²SCAN, and up to 1.1 and 1.7 too low (MgO), and seven faces' affinities 0.3 and 0.4 eV off on average, and up to 0.9 and 1.2; the surface energy is untested."}, "notes": ["The cut breaks 6.7 Ga–S (2.32 Å) bonds per nm², for the two new faces together.", "The slab is bare and stoichiometric. A learned potential (PET-OMat) chose its cut and starting positions, from which r²SCAN relaxed it, with its middle held. A reconstruction may have been missed.", "The remaining notes are on the crystal's structure and ground state.", "The gap in r²SCAN is typically 20 to 30% too narrow, by our tests."], "caution": "Some of these results are doubtful; see the notes after them.", "values": {"surface_energy_J_per_m2": 0.44, "ionisation_energy_eV": 6.09, "electron_affinity_eV": 4.14, "ionisation_energy_hse06_eV": 6.55, "electron_affinity_hse06_eV": 3.97, "gap_at_face_eV": 1.95, "tensile_surface_stress_averaged_over_directions_N_per_m": 0.2, "outer_atoms_move_out_from_slab_middle_A": {"Ga": -0.33, "S": {"least": 0.13, "greatest": 0.96}}}, "structure": {"cell": {"a": 3.677, "b": 11.135, "c": 5.365}, "sites": [["Ga", "4d", 0, 0.1593, 0], ["S", "2a", 0, 0, 0.2434], ["S", "4d", 0, 0.3338, 0.2358]], "relaxed_in": "r²SCAN", "starting_structure": "a calculated one from the Alexandria database", "slab": {"atoms": 45, "thickness_A": 16.5, "surface_cell": {"a": 5.37, "b": 11.14, "gamma": 90.0}}}, "ground_state": {"method": "r²SCAN", "program": "dft", "energy_above_hull_meV_per_atom": 0, "magnetic_order": "none"}, "notes_on_the_results": {"notes": ["Relaxing moves S atoms by up to 1.3 Å, so the values are of a face that has rearranged, and may no longer end as it was cut."]}, "run_times": {"this_property": ["The learned potential PET-OMat, first guess at the structure, which DFT may not use (5 atoms): 14 s on 4 vCPUs (Intel Xeon).", "The learned potential PET-OMat, screening and relaxations of candidate slabs, 3 runs (at most 128 atoms): from 29 s (1 face) to 4.8 min (14 faces) on 16 vCPUs, summing to 5.8 min.", "r²SCAN relaxation in a fixed cell, 5 runs (cell with vacuum): from 21 s (20 atoms, 15 k-points, 3 steps) to 3.0 min (45 atoms, 6 k-points, 5 steps) on 16 vCPUs, summing to 6.3 min.", "r²SCAN relaxation in a fixed cell (15 atoms, 15 k-points, cell with vacuum, 3 steps): 42 s on 4 vCPUs (Intel Xeon).", "r²SCAN single point, 11 runs: from 6 s (5 atoms, 112 k-points) to 1.9 min (45 atoms, 8 k-points, cell with vacuum) on 4 vCPUs, summing to 6.3 min.", "r²SCAN single point (35 atoms, 16 k-points, cell with vacuum): 35 s on 16 vCPUs (AMD EPYC).", "r²SCAN single point with band energies, 3 runs (cell with vacuum): from 17 s (20 atoms, 24 k-points, bands at 33 k-points) to 3.1 min (45 atoms, 8 k-points, bands at 18 k-points) on 16 vCPUs (AMD EPYC), summing to 4.2 min.", "r²SCAN single point with band energies (5 atoms, 72 k-points, bands at 1 k-point): 4 s on 4 vCPUs (Intel Xeon).", "HSE06 single point with band energies (5 atoms, 72 k-points, bands at 2 k-points): 24 s on 16 vCPUs (AMD EPYC).", "HSE06 single point, 3 runs (cell with vacuum): from 76 s (15 atoms, 12 k-points) to 8.1 min (30 atoms, 6 k-points) on 16 vCPUs, summing to 17 min.", "Together these used 9.6 vCPU-hours.", "These runs were for 3 cuts of its faces together."]}}